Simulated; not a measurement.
{"formula": "C9H9CuNO2S", "space_group": "P-1", "property": "effective masses", "method": {"name": "r²SCAN+rVV10 without spin–orbit coupling or phonons, as the bare bands' conductivity masses, averaged over each edge's carriers at 300 K", "program": "The DFT code and BoltzTraP2 26.3.1"}, "notes": ["A carrier's mass is the harmonic mean over directions.", "The distance to the next band is the least at one k-point, among the states within 0.1 eV of the edge.", "The moments are held in their order, which a real crystal may have lost at 300 K. Another order, even of nearly the same energy, can halve or double a heavy mass.", "Values are capped at 50 mₑ. A heavier mass is only rough, and the interpolation's noise can make it far too light.", "The remaining notes are on the crystal's structure and ground state.", "Without a U, the gap in r²SCAN+rVV10 of a compound with moments on an open d shell can be several times too narrow.", "r²SCAN+rVV10 can choose the wrong magnetic order, or give one to a crystal that really has none."], "caution": "Some of these results are doubtful; see the notes after them.", "values": {"electron_mass_mₑ": 28, "electron_masses_by_direction_mₑ": {"at 18° from the normal to the ab plane": 12, "at 15° from [110]": "over 50", "at 24° from [1−10]": "over 50"}, "electron_density_of_states_mass_mₑ": 14, "effective_density_of_conduction_states_at_300_K_per_cm3": 1.4e+21, "distance_to_the_next_conduction_band_of_its_spin_eV": 0.01, "hole_mass_mₑ": 19, "hole_masses_by_direction_mₑ": {"at 20° from [11−1]": 9.8, "at 21° from [1−10]": 30, "at 15° from [111]": "over 50"}, "hole_density_of_states_mass_mₑ": 12, "effective_density_of_valence_states_at_300_K_per_cm3": 9.8e+20, "distance_to_the_next_valence_band_of_its_spin_eV": 0.0}, "structure": {"cell": {"a": 5.661, "b": 8.197, "c": 10.505, "alpha": 85.17, "beta": 75.03, "gamma": 70.07}, "sites": [["N", "2i", 0.0661, 0.0164, 0.2639], ["H", "2i", 0.0066, 0.317, 0.1956], ["H", "2i", 0.1094, 0.3811, 0.3243], ["H", "2i", 0.1387, 0.0147, 0.5529], ["H", "2i", 0.2762, 0.4066, 0.914], ["H", "2i", 0.3388, 0.6622, 0.497], ["H", "2i", 0.3983, 0.1598, 0.4798], ["H", "2i", 0.3974, 0.5449, 0.2749], ["H", "2i", 0.4294, 0.3589, 0.1118], ["H", "2i", 0.4368, 0.7936, 0.7735], ["Cu", "2i", 0.261, 0.9566, 0.0848], ["C", "2i", 0.0811, 0.057, 0.655], ["C", "2i", 0.1483, 0.2531, 0.808], ["C", "2i", 0.1512, 0.2781, 0.2537], ["C", "2i", 0.1914, 0.179, 0.6832], ["C", "2i", 0.3035, 0.3514, 0.8188], ["C", "2i", 0.3732, 0.2154, 0.5745], ["C", "2i", 0.4213, 0.2387, 0.1656], ["C", "2i", 0.4848, 0.381, 0.7115], ["C", "2i", 0.4805, 0.6856, 0.4127], ["O", "2i", 0.1222, 0.1325, 0.3339], ["O", "2i", 0.4747, 0.1034, 0.0793], ["S", "2i", 0.0836, 0.7645, 0.0527]], "relaxed_in": "r²SCAN+rVV10", "starting_structure": "a measured one from the Crystallography Open Database"}, "ground_state": {"method": "r²SCAN+rVV10", "program": "dft", "energy_above_hull_meV_per_atom": 309, "magnetic_order": "antiferromagnetic"}, "notes_on_the_results": {"notes": ["Electrons: 11.5 mₑ at 18° from the normal to the ab plane, 54 at 15° from [110] and 330 at 24° from [1−10], with a harmonic mean of 27.7. Their density-of-states mass, with all bands and valleys, is 14.4 mₑ. At the edge's own wavevector, the next band of its spin lies 0.02 eV higher. Among the states within 0.1 eV of the edge, that vertical distance falls to about 0.01 eV.", "Holes: 9.78 mₑ at 20° from [11−1], 30.1 at 21° from [1−10] and 53 at 15° from [111], with a harmonic mean of 19.4. Their density-of-states mass, with all bands and valleys, is 11.5 mₑ. At the edge's own wavevector, the next band of its spin lies 0.09 eV lower. Among the states within 0.1 eV of the edge, that vertical distance falls to zero.", "The gap of these bands, 1.39 eV, is well under HSE06's, 2.64, but HSE06 can overstate the gaps of such compounds, so either may be the nearer.", "The magnetic cell is twice as large as the crystal's primitive cell. That folds the bands, so the next band can be the same one, brought from another wavevector."], "on_the_method": {"known_error": "We have no test on magnets or on crystals of molecules or on bands as narrow as its electrons' and holes', whose masses depend strongly on the functional, and whose real carriers often hop as small polarons."}}, "run_times": {"this_property": ["r²SCAN+rVV10 single point with band energies, 6 runs (92 atoms, 48 k-points, spin-polarised): from 37 s (bands at 7 k-points) to 5.2 min (bands at 190 k-points) on 16 vCPUs, summing to 16 min.", "BoltzTraP2, band interpolation and Boltzmann transport (92 atoms, 16 bands, 194 irreducible k-points): 5 s on 4 vCPUs (AMD EPYC).", "Together these used 4.2 vCPU-hours."]}}